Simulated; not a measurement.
{"formula": "ZrTe", "space_group": "Pnma", "property": "plasma frequency and Fermi velocity", "method": {"name": "r²SCAN", "program": "The DFT code and BoltzTraP2 26.3.1", "known_error": "In our tests on 28 metals, its plasma frequencies missed the measured ones by 13% in the median and were mostly too high, most of all in the magnets Fe and FeSn, at 1.7 and 2.6 times the measured."}, "notes": ["BoltzTraP2 interpolated the bands from 1211 irreducible k-points. The sums over the Fermi surface are at 300 K, without spin–orbit coupling. The plasma frequency is Drude's, unscreened. All electrons are taken to have one mean free path λ, which isn't calculated. Correlations that make electrons heavier are left out.", "The remaining notes are on the crystal's structure and ground state.", "A real form can lie above another if it is made at high pressure or temperature. DFT can also misrank two forms, as r²SCAN puts rutile above anatase, and hcp Co above bcc."], "caution": "Some of these results are doubtful; see the notes after them.", "values": {"plasma_frequency_eV": 1.97, "rms_fermi_velocity_1e5_m_per_s": 3.1, "resistivity_times_mean_free_path_1e-16_ohm_m2": 42.3, "lowest_plasma_frequency_eV": 1.66, "highest_plasma_frequency_eV": 2.19, "resistivity_times_mean_free_path_along_best_axis_1e-16_ohm_m2": 33.2, "resistivity_times_mean_free_path_along_worst_axis_1e-16_ohm_m2": 58.3}, "structure": {"cell": {"a": 7.439, "b": 3.813, "c": 6.992}, "sites": [["Zr", "4c", 0.0077, 0.25, 0.1876], ["Te", "4c", 0.2087, 0.25, 0.5752]], "relaxed_in": "r²SCAN", "starting_structure": "a measured one from the Crystallography Open Database"}, "ground_state": {"method": "r²SCAN", "program": "dft", "energy_above_hull_meV_per_atom": 25, "magnetic_order": "none"}, "notes_on_the_results": {"notes": ["The plasma frequency is 2.19 eV along b, 2.04 along a and 1.66 along c, with a root mean square of 1.97.", "The resistivity times λ is 33.2 × 10⁻¹⁶ Ω m² along b, 42.2 along a and 58.3 along c, with a harmonic mean of 42.3.", "A check of the slopes at some points suggests that the interpolation makes the plasma frequency about 5% too low.", "The remaining notes are on the crystal's structure and ground state.", "The crystal lies 25 meV per atom above another structure of this formula, a measured one (COD 1541211) in space group P-6m2."]}, "run_times": {"this_property": ["r²SCAN single point with band energies (8 atoms, 224 k-points, bands at 75 k-points): 27 s on 4 vCPUs (AMD EPYC).", "r²SCAN single point with band energies, 6 runs (8 atoms, 224 k-points): from 14 s (bands at 192 k-points) to 50 s (bands at 1,211 k-points) on 16 vCPUs, summing to 2.6 min.", "BoltzTraP2, band interpolation and Boltzmann transport, 4 runs (8 atoms, 4 bands): from 3 s (75 irreducible k-points) to 10 s (1,211 irreducible k-points) on 4 vCPUs (AMD EPYC), summing to 20 s.", "Together these used 46 vCPU-minutes."]}}